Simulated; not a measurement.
{"formula": "Na3Pu2SbTe6", "space_group": "C2/m", "property": "band gap", "method": {"name": "HSE06, without phonons or spin–orbit coupling", "program": "dft", "known_error": "We have no test on such magnets, and in our tests on four magnetic dioxides of actinides HSE06 missed the measured gap by 0.3 eV on average."}, "notes": ["The least direct gap is taken within one spin.", "Whether the gap is direct is judged in the zone of the magnetic cell, which is 4 times as large as the crystal's primitive cell and folds its bands.", "Spin–orbit coupling, which is left out, splits the 5f bands of plutonium, and may change this gap markedly.", "HSE06 with spin–orbit coupling isn't set up here for magnets.", "The remaining notes are on the crystal's structure and ground state.", "A partly filled 5f shell has several states in r²SCAN, and a calculation can end in one that is up to 0.1 eV per atom above the lowest, with another gap and another ranking of the magnetic orders.", "Spin–orbit coupling, which is left out, splits the 5f bands of plutonium, and may change the band gap markedly.", "r²SCAN+rVV10 can choose the wrong magnetic order, or give one to a crystal that really has none."], "caution": "The crystal's structure or ground state is in some doubt; see the notes after the results.", "structure": {"cell": {"a": 7.773, "b": 13.451, "c": 7.801, "beta": 109.34}, "sites": [["Na", "2a", 0, 0, 0], ["Na", "4g", 0, 0.3349, 0], ["Pu", "4h", 0, 0.1668, 0.5], ["Sb", "2d", 0, 0.5, 0.5], ["Te", "4i", 0.2517, 0, 0.7363], ["Te", "8j", 0.243, 0.3366, 0.7376]], "relaxed_in": "r²SCAN+rVV10", "starting_structure": "a calculated one from the Alexandria database"}, "values": {"band_gap_eV": 1.9, "gap_type": "indirect", "least_direct_gap_eV": 2.0, "band_gap_with_spin_orbit_eV": null}, "ground_state": {"method": "r²SCAN+rVV10", "program": "dft", "energy_above_hull_meV_per_atom": 2, "band_gap_eV": 0.77, "magnetic_order": "ferrimagnetic"}, "notes_on_the_results": {"notes": ["Both edges belong to the spin of the negative moments.", "The remaining notes are on the crystal's structure and ground state.", "The ground state's moments on plutonium are the spins alone, without the orbital moments that spin–orbit coupling brings. The real moments on plutonium, and their order, may be quite different, or they may vanish.", "Its opposed Pu moments are equal, as in an antiferromagnet, and it counts as ferrimagnetic only because the cell that was calculated lacks the symmetry that relates their sites in the structure that is given.", "In its magnetic order, a distortion shifts atoms by up to 0.03 Å, which is averaged out in the structure that is given."]}, "run_times": {"this_property": ["HSE06 single point with band energies, 2 runs (48 atoms, 9 k-points, bands at 3 k-points, spin-polarised): 5.0 to 5.9 h each on 32 vCPUs (Intel Xeon).", "PBEsol+U single point (48 atoms, 4 k-points, spin-polarised): 30 min on 16 vCPUs (Intel Xeon).", "PBEsol+U search for the lowest filling of the orbitals, with its SCF unconverged (48 atoms, 4 k-points, spin-polarised, light settings): 21 min on 4 vCPUs (Intel Xeon).", "Together these used 360 vCPU-hours."]}}